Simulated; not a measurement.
{"formula": "BaSnGeO5", "space_group": "C2/c", "property": "Seebeck coefficient against doping and temperature", "of": {"carriers": "holes"}, "method": {"name": "Boltzmann equation at a constant relaxation time, on r²SCAN's bands with spin–orbit coupling", "program": "The DFT code and BoltzTraP2 26.3.1", "known_error": "In our only tests with gaps over 1 eV in r²SCAN, on three oxides and TiCoSb, whose gaps reach 2.2 eV, it fell short of all 14 measured coefficients, typically by a third."}, "notes": ["BoltzTraP2 interpolated the bands from 208 k-points that symmetry leaves distinct, and misses further points near the edges by about 1 meV.", "Each mass is that of one parabolic band with as many holes and the same conductivity or Seebeck coefficient.", "The values without an axis are for grains of all orientations side by side. In so low a symmetry the axes are the conductivity's principal ones, which are found anew at each doping and temperature.", "While one sign of carrier conducts, the coefficient depends on how the relaxation time changes with energy, and not on its length. The second set of values has scattering in proportion to the density of states, which in doped crystals missed measurements by more, nearly always falling short, and sometimes had the wrong sign.", "Doping only moves the Fermi level in the static crystal's bands, which is crude at 10²¹ per cm³. Phonon drag and polarons are left out, and whether the crystal can be so doped or so heated isn't calculated.", "The remaining notes are on the crystal's structure and ground state.", "The gap in r²SCAN is typically 20 to 30% too narrow, by our tests."], "caution": "Some of these results are doubtful; see the notes after them.", "structure": {"cell": {"a": 7.101, "b": 9.57, "c": 7.412, "beta": 113.46}, "sites": [["Ba", "4e", 0, 0.3382, 0.25], ["Sn", "4a", 0, 0, 0], ["Ge", "4e", 0, 0.6918, 0.25], ["O", "4e", 0, 0.0688, 0.25], ["O", "8f", 0.096, 0.2026, 0.6099], ["O", "8f", 0.1896, 0.4205, 0.9142]], "relaxed_in": "r²SCAN", "starting_structure": "a calculated one from the Alexandria database"}, "values": {"net_doping_per_cm3": [1e+18, 1e+19, 1e+20, 1e+21], "seebeck_coefficient_microvolt_per_K": {"300 K": [708, 510, 312, 118], "600 K": [762, 563, 365, 166], "900 K": [794, 596, 398, 199]}, "seebeck_coefficient_with_scattering_by_density_of_states_microvolt_per_K": {"300 K": [688, 490, 293, 105], "600 K": [742, 544, 346, 146], "900 K": [770, 572, 373, 172]}, "seebeck_coefficient_by_axis_microvolt_per_K": {"best conducting": {"300 K": [704, 505, 307, 113], "600 K": [755, 556, 358, 158], "900 K": [784, 586, 388, 188]}, "second": {"300 K": [722, 524, 325, 132], "600 K": [776, 577, 379, 179], "900 K": [809, 611, 412, 214]}, "third": {"300 K": [709, 510, 313, 122], "600 K": [775, 576, 378, 184], "900 K": [834, 636, 438, 246]}}, "conductivity_over_relaxation_time_1e18_per_ohm_m_s": {"300 K": [0.0089, 0.089, 0.89, 8.2], "600 K": [0.0073, 0.073, 0.73, 6.7], "900 K": [0.0056, 0.056, 0.55, 5.1]}, "conductivity_over_relaxation_time_by_axis_1e18_per_ohm_m_s": {"best conducting": {"300 K": [0.019, 0.19, 1.9, 17], "600 K": [0.015, 0.15, 1.5, 13], "900 K": [0.011, 0.11, 1.1, 9.8]}, "second": {"300 K": [0.0064, 0.064, 0.64, 6.4], "600 K": [0.0059, 0.059, 0.59, 5.6], "900 K": [0.0048, 0.048, 0.48, 4.5]}, "third": {"300 K": [0.0013, 0.013, 0.13, 1.2], "600 K": [0.0011, 0.011, 0.11, 1.1], "900 K": [0.00099, 0.0099, 0.098, 0.94]}}, "fermi_level_below_the_valence_band_top_eV": {"300 K": [-0.16, -0.1, -0.04, 0.05], "600 K": [-0.36, -0.24, -0.12, 0.02], "900 K": [-0.59, -0.41, -0.23, -0.04]}, "conductivity_mass_in_electron_masses": {"300 K": [3.2, 3.2, 3.2, 3.4], "600 K": [3.9, 3.9, 3.9, 4.2], "900 K": [5.0, 5.0, 5.1, 5.5]}, "seebeck_mass_in_electron_masses": {"300 K": [5.3, 5.3, 5.2, 4.4], "600 K": [4.0, 4.0, 3.9, 3.5], "900 K": [3.4, 3.4, 3.4, 3.2]}, "highest_power_factor_over_relaxation_time_1e10_W_per_m_K2_s": {"300 K": 13, "600 K": 19, "900 K": 20}, "doping_at_that_power_factor_per_cm3": {"300 K": 5e+20, "600 K": 8e+20, "900 K": 1e+21}, "seebeck_coefficient_at_that_power_factor_microvolt_per_K": {"300 K": 175, "600 K": 186, "900 K": 199}, "gap_of_these_bands_eV": 3.01}, "ground_state": {"method": "r²SCAN", "program": "dft", "energy_above_hull_meV_per_atom": 19, "magnetic_order": "none"}, "notes_on_the_results": {"notes": ["The bands have a gap of 3.01 eV, against a gap of 3.01 eV without spin–orbit coupling.", "Within 0.3 eV of their top, the valence bands have maxima at the zone-boundary point k = (0.5, 0.5, 0) (one valley) and at the zone-boundary point k = (0.5, 0.5, −0.5) (2 valleys, 0.22 eV lower). Here k is in the reciprocal axes of the conventional cell. Valleys with a barrier of under 15 meV between them count as one.", "The highest power factor is sought among the dopings of 10¹⁷ to 10²¹ per cm³ that give the coefficient the carriers' own sign, and leave the Fermi level within 0.5 eV of the gap. At 900 K it is still rising at one of those limits."]}, "run_times": {"this_property": ["r²SCAN+SOC single point with band energies, 3 runs (16 atoms, 45 k-points): from 31 s (bands at 40 k-points) to 64 s (bands at 153 k-points) on 16 vCPUs (Intel Xeon), summing to 2.2 min.", "BoltzTraP2, band interpolation and Boltzmann transport (16 atoms, 14 bands, 208 irreducible k-points): 8 s on 4 vCPUs (AMD EPYC).", "BoltzTraP2, band interpolation and search for valleys (16 atoms, 14 bands, 208 irreducible k-points): 4 s on 4 vCPUs (AMD EPYC).", "Together these used 36 vCPU-minutes."]}}